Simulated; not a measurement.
{"formula": "BaZrGeO5", "space_group": "C2/c", "property": "band gap under pressure", "method": {"name": "r²SCAN, from cells of slightly less and more volume with the shape and atoms relaxed, at 0 K", "program": "dft", "known_error": "In our tests of r²SCAN on nine mostly stiff crystals without moments, the gap's dE/d ln V was on average 1.0 eV from the measured one and its dE/dP 7 meV per GPa, though a soft crystal's error per GPa can be many times that."}, "notes": ["The remaining notes are on the crystal's structure and ground state.", "The gap in r²SCAN is typically 20 to 30% too narrow, by our tests."], "caution": "Some of these results are doubtful; see the notes after them.", "structure": {"cell": {"a": 7.156, "b": 9.597, "c": 7.636, "beta": 113.46}, "sites": [["Ba", "4e", 0, 0.332, 0.25], ["Zr", "4a", 0, 0, 0], ["Ge", "4e", 0, 0.687, 0.25], ["O", "4e", 0, 0.0661, 0.25], ["O", "8f", 0.0914, 0.207, 0.6117], ["O", "8f", 0.1903, 0.425, 0.9054]], "relaxed_in": "r²SCAN", "starting_structure": "a calculated one from the Alexandria database"}, "values": {"gap_slope_with_pressure_meV_per_GPa": 28.8, "gap_slope_with_log_volume_eV": -3.11, "least_direct_gap_slope_with_log_volume_eV": -2.74, "hydrostatic_bulk_modulus_GPa": 108}, "ground_state": {"method": "r²SCAN", "program": "dft", "energy_above_hull_meV_per_atom": 13, "band_gap_eV": 4.22, "magnetic_order": "none"}, "notes_on_the_results": {"notes": ["With 2% less and more volume (steps of 0.02 in ln V), and the shape and atoms relaxed, the pressure changes by +2.23 and −2.08 GPa, which is a bulk modulus of 108 GPa. Each 1% of volume changes a by 0.52%, b by 0.20% and c by 0.42%, and the angles too.", "The r²SCAN gap changes by +58 meV when squeezed and by −66 meV when stretched, so dE/d ln V is −3.11 eV and dE/dP is 28.8 meV per GPa.", "The least direct gap changes by +53 meV when squeezed and by −56 meV when stretched, so its dE/d ln V is −2.74 eV and its dE/dP is 25.4 meV per GPa.", "In this method a strain lowers the structure's energy, so it is mechanically unstable, and these results are for it with its symmetry kept."]}, "run_times": {"this_property": ["r²SCAN relaxation in a fixed cell, 7 runs (16 atoms, 160 k-points): from 13 s (3 steps) to 28 s (5 steps) on 16 vCPUs (AMD EPYC), summing to 2.0 min.", "r²SCAN single point with band energies, 3 runs (16 atoms, 45 k-points): from 6 s (bands at 56 k-points) to 10 s (bands at 57 k-points) on 16 vCPUs (AMD EPYC), summing to 26 s.", "Together these used 39 vCPU-minutes."]}}